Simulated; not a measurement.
{"formula": "KLi2TlF6", "space_group": "R3", "property": "electric field gradients and quadrupole couplings", "method": {"name": "r²SCAN", "program": "dft", "known_error": "In our tests on 74 crystals, 83 quadrupole couplings of various elements lay typically 10% from the measured ones, and within 25% four times in five, though small ones can be far off."}, "notes": ["The gradients are for atoms at rest. Vzz is the tensor's principal value of largest size. A coupling is the size of eQVzz/h, for the isotope's tabulated quadrupole moment Q (Stone, IAEA, INDC(NDS)-0833, 2021). A site's number counts its element's sites in the structure's order.", "Spin–orbit coupling is left out, which can move the gradients at and beside Tl. In our tests it moved some heavy elements' by next to nothing, and Bi's in Bi₂Se₃ by over half.", "We haven't compared a gradient at Tl with measurement, so the known error doesn't cover it.", "The remaining notes are on the crystal's structure and ground state.", "The gap of a halide in r²SCAN is typically 25 to 35% too narrow, by our tests."], "structure": {"cell": {"a": 5.519, "c": 14.406}, "sites": [["K", "3a", 0, 0, 0], ["Li", "3a", 0, 0, 0.2409], ["Li", "3a", 0, 0, 0.7369], ["Tl", "3a", 0, 0, 0.5269], ["F", "9b", 0.0106, 0.3735, 0.4759], ["F", "9b", 0.1253, 0.7803, 0.3029]], "relaxed_in": "r²SCAN", "starting_structure": "a calculated one from the Alexandria database"}, "values": {"sites": {"K": {"Vzz_1e21_V_per_m2": 2.27, "asymmetry": 0.0, "isotope": "39K", "quadrupole_coupling_size_MHz": 3.32, "highest_NQR_line_MHz": 1.66}, "Li1": {"Vzz_1e21_V_per_m2": 0.054, "asymmetry": 0.0, "Vzz_axis": "along c", "isotope": "7Li", "quadrupole_coupling_size_MHz": 0.052, "highest_NQR_line_MHz": 0.026}, "Li2": {"Vzz_1e21_V_per_m2": 0.013, "asymmetry": 0.0, "Vzz_axis": "along c", "isotope": "7Li", "quadrupole_coupling_size_MHz": 0.012, "highest_NQR_line_MHz": 0.006}, "Tl": {"Vzz_1e21_V_per_m2": 7.99, "asymmetry": 0.0}, "F1": {"Vzz_1e21_V_per_m2": 11.2, "asymmetry": 0.21}, "F2": {"Vzz_1e21_V_per_m2": 7.18, "asymmetry": 0.44}}}, "ground_state": {"method": "r²SCAN", "program": "dft", "energy_above_hull_meV_per_atom": 54, "magnetic_order": "none"}, "run_times": {"this_property": ["r²SCAN single point with electric field gradients (10 atoms, 7×7×7 k-mesh): 8 s on 4 vCPUs (AMD EPYC)."]}}